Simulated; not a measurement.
{"formula": "InAs", "space_group": "F-43m", "property": "a dopant's or impurity's charge states, levels and formation energy", "of": {"defect": "S on As's site"}, "series": ["Guests on As's site in InAs (F-43m)", "S on As's site in different crystals"], "results": {"r²SCAN+rVV10": {"method": {"name": "r²SCAN+rVV10 supercell at one k-point, searched from several starting structures in PBEsol, corrected for its size, and set against HSE06's band edges, with the energies of the states that are stable or nearly so from a larger supercell of 128 atoms at four k-points", "program": "VASP 6.6.1 for the supercells and the alignment of the band edges, and our DFT code for the host's permittivities, gap in HSE06 and competing phases, with our own scripts for the search, the relaxations and the size correction", "known_error": "As it's run here, 16 levels of single donors were 0.12 eV from measured ones on average, or 39% of their mean depth. It gave no value for 4 more, which may be the harder ones. For impurities of all sorts it missed our pass mark in Ge, since it lacked over a fifth of the levels and it often mistook the change from one guest to another: 29 levels were 24% of the gap off on average, and mostly too high. The tests of the method as it's run here weren't blind: the calculation, and our rules for which values count, were refined after results on those cases had been seen, though nothing was fitted to them. With earlier builds and no larger supercell, a blind test missed our pass mark on 20 donors, whose depths were 0.15 eV from measured ones on average (75% of the mean depth). Formation energies were checked only for 8 interstitial 3d metals in Si, and were 0.43 eV (16%) from measured ones on average, and mostly too low.", "formation_energies": "They are VASP's, all lowered by 0.05 eV, which is our DFT code's difference from it on single points at a charge of +1, each with its own elements. That is because VASP's PAW files here are lighter."}, "values": {"host_band_gap_in_HSE06_eV": 0.43, "stable_charges": [1, 0], "further_charges_may_be_stable": true, "transition_levels": [{"charges": "+1/0", "rests_on": "a hydrogen-like model with r²SCAN's band mass", "above_valence_band_eV": 0.42, "below_conduction_band_eV": 0.0, "kind": "shallow donor"}], "formation_energy_with_fermi_level_at_valence_band_top_eV": {"+1": -0.4, "0": 0.02}, "formation_energy_with_fermi_level_in_mid_gap_eV": -0.19, "growth_for_these_energies": {"favours_the_defect": "most", "chemical_potentials_from_elements_at_0_K_eV": {"S": -1.41, "As": -0.72}, "in_equilibrium_with": ["solid InS from the Materials Project"]}}, "bader_charges": {"method": "Bader's partition of r²SCAN+rVV10's density in our DFT code, on VASP's structures and spins, in units of e. They are usually much smaller than formal charges.", "by_the_cell's_charge": {"+1": {"guest": -0.98, "atom_that_it_replaces": -0.84, "nearest_neighbours": [{"element": "In", "count": 4, "mean_charge": 0.93, "in_the_perfect_crystal": 0.84}]}}}, "second_code": {"method": "Our DFT code repeated the stable states in r²SCAN+rVV10 as single points on VASP's structures and spins, with its own PAW files and its own energies of the elements. It then searched each for a lower electronic state, with the spin free and the atoms held. The structures, the band edges, any change in a larger supercell and any hydrogen-like estimate are taken from the first calculation, so those aren't checked.", "formation_energy_from_the_elements_in_mid_gap": {"VASP_eV": -0.83, "dft_eV": -0.88, "difference_as_percent": -5.9}, "search_by_charge": {"+1": "It found no state more than 0.05 eV lower."}}}, "HSE06": {"method": {"name": "HSE06 supercell at one k-point, with the atoms relaxed from where r²SCAN+rVV10 left them after a search in PBEsol, and corrected for its size, with r²SCAN+rVV10's changes of energy in a larger supercell of 128 atoms at four k-points", "program": "Our DFT code, after the semilocal runs in VASP 6.6.1, with our own scripts for the search, the relaxations and the size correction", "known_error": "As it's run here, 19 levels of single donors were 0.10 eV from measured ones on average, or 32% of their mean depth. It gave no value for 1 more, which may be the harder ones. For impurities of all sorts it missed our pass mark in Ge, since it lacked over a fifth of the levels and it often mistook the change from one guest to another: 30 levels were 24% of the gap off on average, and mostly too high. The tests of the method as it's run here weren't blind: the calculation, and our rules for which values count, were refined after results on those cases had been seen, though nothing was fitted to them. With an earlier build of VASP, no larger supercell and the atoms held, a blind test missed our pass mark on 20 donors, whose depths were 0.13 eV from measured ones on average (59% of the mean depth)."}, "values": {"host_band_gap_eV": 0.43, "stable_charges": [1, 0], "further_charges_may_be_stable": true, "transition_levels": [{"charges": "+1/0", "rests_on": "a hydrogen-like model with r²SCAN's band mass", "above_valence_band_eV": 0.43, "below_conduction_band_eV": 0.0, "kind": "shallow donor"}]}}, "DD-RSH-CAM": {"method": {"name": "DD-RSH-CAM supercell at one k-point, with the atoms relaxed from where r²SCAN+rVV10 left them after a search in PBEsol, and corrected for its size, with r²SCAN+rVV10's changes of energy in a larger supercell of 128 atoms at four k-points", "program": "Our DFT code, after the semilocal runs in VASP 6.6.1, with our own scripts for the search, the relaxations and the size correction", "known_error": "As it's run here, 20 levels of single donors were 0.15 eV from measured ones on average, or 50% of their mean depth, and mostly too deep. For impurities of all sorts it missed our pass mark in Ge, since it lacked over a fifth of the levels and it often mistook the change from one guest to another: 30 levels were 23% of the gap off on average, and mostly too high. The tests of the method as it's run here weren't blind: the calculation, and our rules for which values count, were refined after results on those cases had been seen, though nothing was fitted to them. With an earlier build of VASP, no larger supercell and the atoms held, a blind test missed our pass mark on 17 donors, whose depths were 0.19 eV from measured ones on average (79% of the mean depth)."}, "values": {"host_band_gap_eV": 0.53, "stable_charges": [1, 0], "further_charges_may_be_stable": true, "transition_levels": [{"charges": "+1/0", "rests_on": "a hydrogen-like model with r²SCAN's band mass", "above_valence_band_eV": 0.53, "below_conduction_band_eV": 0.0, "kind": "shallow donor"}]}}}, "agreement": "The functionals r²SCAN+rVV10, HSE06 and DD-RSH-CAM agree that this defect can turn positive (a donor level), and that it is stable at a charge of +1 and 0. A level counts here however deep it is, and needn't dope the crystal. Further charges may be stable in each. The one level that can be compared is (+1/0): r²SCAN+rVV10, HSE06 and DD-RSH-CAM make it shallow by the same hydrogen-like model, and differ by 2% of the gap. These results aren't independent: the hybrids start from r²SCAN+rVV10's structures and spins, or from each other's, and try no other charge, and r²SCAN+rVV10 takes HSE06's band edges.", "formation_energy_from_the_elements_in_mid_gap": {"about": "The guest comes from its element at 0 K, and any atom that it replaces returns to its own, so no compound limits their chemical potentials. The Fermi level is in the middle of HSE06's gap, and each method has its own lowest charge there. The elements have r²SCAN's structures and magnetic orders in each method, but for weak moments and moves worth under 0.05 eV, and any change that r²SCAN found in a larger supercell is added in each. Unless it's noted otherwise, the r²SCAN and rev-vdW-DF2 values are VASP's, shifted by our DFT code's difference from it on single points in r²SCAN. The HSE06 value comes from the same code and supercells as its levels, with no dispersion forces. The rev-vdW-DF2 value comes from single points in VASP on r²SCAN's structures and spins, at each charge within 0.5 eV of the lowest in r²SCAN. HSE06's and rev-vdW-DF2's formation energies haven't been checked against measurements.", "r²SCAN+rVV10": {"program": "VASP, shifted towards our DFT code", "charge": 1, "energy_eV": -0.88}, "HSE06": {"program": "our DFT code", "charge": 1, "energy_eV": -0.85, "by_charge_with_fermi_level_at_valence_band_top_eV": {"+1": -1.07}}, "rev-vdW-DF2": {"program": "VASP, shifted towards our DFT code", "charge": 1, "energy_eV": -0.94}, "agreement": {"on_the_sign": "they agree", "spread_eV": 0.09, "spread_as_percent_of_the_mean_size": 10}}, "explaining_quantities": {"about": "These are for the first supercell, and the charges that came out stable, except those whose energy is only an estimate. Each functional relaxes from the last one's structure, and stops once it's predicted to gain under 8 meV more (16 in r²SCAN, after its first step), so distances may be a few hundredths of an Å off its own minimum, or still the last one's. One k-point can split bonds that should be equal, by as much as 6% for a soft centre in a narrow gap, and so a splitting of that size doesn't show a real distortion. A guest's move off its site may be false too. Orbitals are Kohn–Sham ones at the supercell's one k-point, which misses the band edges, and count from that functional's own valence-band top with no correction for the cell's charge, so they aren't transition levels. The nearest atoms needn't all be bonded.", "host_band_edges_on_r²SCAN+rVV10's_structure_with_the_mean_potentials_aligned": {"r²SCAN+rVV10": {"valence_band_top_eV": 0.0, "conduction_band_bottom_eV": 0.13}, "HSE06": {"valence_band_top_eV": -0.16, "conduction_band_bottom_eV": 0.26}}, "host_static_permittivity_in_HSE06_principal_values": [14.7, 14.7, 14.7], "r²SCAN+rVV10": {"moments_and_shares": "within VASP's atomic spheres", "nearest_atoms_of_the_replaced_atom_Å": {"In": [2.63, 2.63, 2.64, 2.64]}, "by_charge": {"+1": {"no_atom_moved_in_this_functional": true, "nearest_atoms_Å": {"In": [2.64, 2.66, 2.68, 2.69]}, "guest_off_its_site_Å": 0.01, "largest_move_of_a_host_atom_Å": 0.06, "the_cell's_moment_μB": 0, "highest_filled_orbital": {"eV": -0.17, "percent_on_the_guest": 1}, "lowest_empty_orbital": {"eV": 1.29, "percent_on_the_guest": 8}}}}, "HSE06": {"moments_and_shares": "Hirshfeld's and Voronoi's, in our DFT code", "nearest_atoms_of_the_replaced_atom_Å": {"In": [2.63, 2.63, 2.64, 2.64]}, "by_charge": {"+1": {"no_atom_moved_in_this_functional": true, "nearest_atoms_Å": {"In": [2.64, 2.66, 2.68, 2.69]}, "guest_off_its_site_Å": 0.01, "largest_move_of_a_host_atom_Å": 0.06, "the_cell's_moment_μB": 0, "highest_filled_orbital": {"eV": -0.23, "percent_on_the_guest": 1}, "lowest_empty_orbital": {"eV": 1.69, "percent_on_the_guest": 8}}}}, "DD-RSH-CAM": {"moments_and_shares": "Hirshfeld's and Voronoi's, in our DFT code", "nearest_atoms_of_the_replaced_atom_Å": {"In": [2.63, 2.63, 2.64, 2.64]}, "by_charge": {"+1": {"no_atom_moved_in_this_functional": true, "nearest_atoms_Å": {"In": [2.64, 2.66, 2.68, 2.69]}, "guest_off_its_site_Å": 0.01, "largest_move_of_a_host_atom_Å": 0.06, "the_cell's_moment_μB": 0, "highest_filled_orbital": {"eV": -0.21, "percent_on_the_guest": 1}, "lowest_empty_orbital": {"eV": 1.75, "percent_on_the_guest": 8}}}}}, "structure": {"host": {"relaxed_in": "r²SCAN+rVV10", "relaxed_by": "our DFT code", "cell": {"a": 6.082}, "sites": [["In", "4a", 0, 0, 0], ["As", "4c", 0.25, 0.25, 0.25]], "starting_structure": "a measured one from the Crystallography Open Database"}, "defect_in_r²SCAN+rVV10": {"supercell_vectors_Å": [[9.123, 0.0, -9.123], [0.0, 9.123, -9.123], [9.123, 9.123, 0.0]], "the_16_nearest_atoms_from_the_guest_by_charge_Å": {"+1": [["In", -1.53, -1.52, -1.54], ["In", 1.54, -1.52, 1.54], ["In", 1.54, 1.56, -1.54], ["In", -1.55, 1.57, 1.55], ["As", -3.03, -3.03, 0.01], ["As", -0.01, -3.03, 3.03], ["As", 3.03, -3.03, -0.02], ["As", -3.03, -0.01, 3.03], ["As", 0.02, -3.03, -3.04], ["As", 3.03, -0.01, -3.04], ["As", -3.04, 0.02, -3.04], ["As", 3.04, 0.03, 3.04], ["As", -3.04, 3.05, -0.03], ["As", 3.04, 3.05, 0.02], ["As", 0.02, 3.05, 3.04], ["As", -0.02, 3.05, -3.05]]}}}, "notes": {"on all the methods": ["Charges from +1 to −1 were calculated, in a supercell of 54 atoms whose images lie 12.9 Å apart. There, at one mean-value k-point, away from Γ, VASP relaxed 13 defect structures with PBEsol, and then, with r²SCAN+rVV10, the best at each charge that the defect held. A relaxation stops, often at its first step in the second functional, once it is predicted to gain under 4 meV more in the first or 8 meV in the second (16 after its first step), and that gain is counted. One that runs out of steps may have up to 50 meV left. The size correction (after Kumagai and Oba) uses a static permittivity of 14.7, from our DFT code's perturbation theory with HSE06. Of the structures in PBEsol, 4 began from random distortions, at a charge of +1. Where PBEsol left other forms near the best there, the lowest few were relaxed in r²SCAN+rVV10 too. That stage found no clearly lower state that is counted.", "At a charge of +1, it has 4 In at 2.64 to 2.69 Å, where As had 4 In at 2.63 Å.", "At a charge of −1 the extra electrons spread widely from each of the search's usual starting structures that settled in PBEsol, whose conduction band lies too low. So three distorted starting structures were relaxed again at a k-point where that band lies 0.63 eV higher. The lowest structure that kept those electrons localised wasn't the best at that charge back at the usual k-point. A DX centre isn't ruled out.", "With so narrow a gap in r²SCAN the bands are far from parabolic, so the band mass is rough, and so is a shallow level's depth.", "Only the nearest neighbours are listed, so longer bonds may be left out.", "Every value leaves out spin–orbit coupling, which in r²SCAN+rVV10 narrows the host's gap by 0.11 eV (80%).", "The host was relaxed with its symmetry kept. On a coarser k-mesh that both codes took, VASP's gap with the supercell's PAW files differs from our DFT code's in HSE06 by −0.006 eV (−1.5%), and in DD-RSH-CAM by −0.042 eV (−7.8%). The conduction-band bottom is set by our DFT code's gap, so depths below it from VASP's cells would change by as much against VASP's own.", "DD-RSH-CAM's share of exact exchange comes from the electronic permittivity in HSE06, since r²SCAN nearly closes the gap, and wasn't made self-consistent. Fitted to the screening in the random-phase approximation on r²SCAN's bands, its inverse range is 1.17 Å⁻¹.", "Spin–orbit coupling closes the host's gap in r²SCAN, or nearly does, and may invert its bands, so that gap's change may understate how far the edges move.", "The search can still miss a lower structure. In 91 settled defects of a random sample, twelve further random starting structures at each charge that they held lowered the least energy at some Fermi level by over 0.1 eV in 11, in r²SCAN's first supercell. The median of those falls was 0.4 eV (17% of the gap), and the largest 1.9 eV. Counting unstable charges too, 27 of 424 states fell by over 0.1 eV. This record's values include no such further random structures.", "To scale any error here, 0.1 eV is 23% of this crystal's gap in HSE06. The tests and other runs of ours that the methods' notes cite mostly used earlier builds of the programs."], "on r²SCAN+rVV10": ["Aligned by the mean electrostatic potential, HSE06's valence-band top lies 0.16 eV below r²SCAN+rVV10's, and its conduction-band bottom 0.14 eV above r²SCAN+rVV10's, whose gap is 0.13 eV with the supercell's settings. Unless it is said below, a deep level stays put while those edges move, so its depth changes by that edge's shift.", "With r²SCAN+rVV10, VASP also relaxed the states that are stable or nearly so in a larger supercell, of 128 atoms whose images lie 17.2 Å apart, and corrected them likewise. That changed their energies by −0.02 eV at +1. In that cell they and the perfect crystal were last relaxed with four k-points in place of one, which by itself changed their energies by up to 0.01 eV. The results include those changes, while the structures are the first cell's. Any other charge takes the change of the nearest one that was repeated. Counting from the valence-band top, the first cell alone gave (+1/0) shallow, under 0.01 eV from the conduction-band bottom by a hydrogen-like model.", "The level (+1/0) is shallow: no deeper state of its electron was found by a search that began in PBEsol, and a hydrogen-like model with a calculated band mass of 0.046 free-electron masses binds it by under 0.01 eV.", "With the Fermi level at the valence-band top, the formation energy is 2.80 eV at a charge of −1. By these runs that charge is never stable, and in a larger cell the defect may not keep it.", "With the Fermi level less than 0.40 eV above the valence-band top its energy is below zero, so it would form until it had pushed the Fermi level back.", "The chemical potentials rest on energies at 0 K in r²SCAN+rVV10, by our DFT code, of the elements, the host and any competing phases, each relaxed within its symmetry and searched for lower magnetic states in small cells. Those phases were picked from lists of known and predicted crystals by earlier calculations and learned potentials' estimates, so one may have been missed. Unmeasured cells that seem to be only the host with a little of the guest weren't counted.", "The formation energy depends only on the difference between the two chemical potentials, and other pairs may give the same."], "on HSE06": ["Our DFT code then relaxed the perfect cell and three of the defect's structures in HSE06, on the same lattice but without dispersion forces. The perfect cell's atoms hardly moved. The valence-band top is the perfect cell's highest level, moved by HSE06's step from its k-point to the true top, and the gap of 0.4 eV is HSE06's by our DFT code.", "At each structure's end our DFT code searched for a lower electronic state, with the net spin free. The atoms were held in that search, so it can miss a state that is lower only once they have moved. For the states that count it found none more than 0.03 eV lower.", "With r²SCAN+rVV10, VASP also relaxed the states that are stable or nearly so in a larger supercell, of 128 atoms whose images lie 17.2 Å apart, and corrected them likewise. That changed their energies by −0.02 eV at +1. In that cell they and the perfect crystal were last relaxed with four k-points in place of one, which by itself changed their energies by up to 0.01 eV. HSE06 wasn't run in that cell, and its energies at those charges are given the same changes. Any other charge takes the change of the nearest one that was repeated.", "As the Fermi level rises through the gap, the defect's charge goes from +1 to 0. (+1/0) is shallow: no deeper state of its electron was found, and a hydrogen-like model with a calculated band mass of 0.046 free-electron masses binds it by under 0.01 eV. No negative state was found to be stable in the gap.", "Counting from the valence-band top, the study from r²SCAN+rVV10's energies, in the same gap, has (+1/0) shallow, under 0.01 eV from the conduction-band bottom by a hydrogen-like model.", "The defect's own relaxation in HSE06 gained 0.00 eV at +1, 0.00 eV at 0 and 0.00 eV at −1.", "A shallow level's depth isn't the hybrid's own, since the model takes the mass and permittivity that the study in r²SCAN used."], "on DD-RSH-CAM": ["Our DFT code then relaxed the perfect cell and three of the defect's structures in DD-RSH-CAM, on the same lattice but without dispersion forces. The perfect cell's atoms hardly moved. The valence-band top is the perfect cell's highest level, moved by DD-RSH-CAM's step from its k-point to the true top, and the gap of 0.5 eV is DD-RSH-CAM's by our DFT code. DD-RSH-CAM's share of exact exchange falls from 100% at short range to 8% at long range, which is the inverse of the crystal's electronic permittivity, and is half way between at 0.4 Å.", "At each structure's end our DFT code searched for a lower electronic state, with the net spin free. The atoms were held in that search, so it can miss a state that is lower only once they have moved. For the states that count it found none more than 0.03 eV lower.", "With r²SCAN+rVV10, VASP also relaxed the states that are stable or nearly so in a larger supercell, of 128 atoms whose images lie 17.2 Å apart, and corrected them likewise. That changed their energies by −0.02 eV at +1. In that cell they and the perfect crystal were last relaxed with four k-points in place of one, which by itself changed their energies by up to 0.01 eV. DD-RSH-CAM wasn't run in that cell, and its energies at those charges are given the same changes. Any other charge takes the change of the nearest one that was repeated.", "As the Fermi level rises through the gap, the defect's charge goes from +1 to 0. (+1/0) is shallow: no deeper state of its electron was found, and a hydrogen-like model with a calculated band mass of 0.046 free-electron masses binds it by under 0.01 eV. No negative state was found to be stable in the gap.", "Counting from the valence-band top, the study from r²SCAN+rVV10's energies, in HSE06's gap of 0.4 eV, has (+1/0) shallow, under 0.01 eV from the conduction-band bottom by a hydrogen-like model.", "The defect's own relaxation in DD-RSH-CAM gained 0.00 eV at +1, 0.00 eV at 0 and 0.01 eV at −1.", "A shallow level's depth isn't the hybrid's own, since the model takes the mass and permittivity that the study in r²SCAN used."]}, "run_times": ["HSE06 single point, with a search for lower states, in our DFT code (54 atoms): 255 s on 8 vCPUs (AMD EPYC).", "HSE06 relaxation, with a search for lower states, in our DFT code (54 atoms): 146 s on 8 vCPUs (AMD EPYC).", "HSE06 band edges of the host in our DFT code (2 atoms): 5 s on 16 vCPUs (AMD EPYC).", "HSE06 relaxation, with a search for lower states, in our DFT code, 3 runs (54 atoms): 11 to 20 s each on one H200.", "DD-RSH-CAM single point, with a search for lower states, in our DFT code (54 atoms): 230 s on 8 vCPUs (AMD EPYC).", "DD-RSH-CAM relaxation, with a search for lower states, in our DFT code (54 atoms): 110 s on 8 vCPUs (AMD EPYC).", "DD-RSH-CAM band edges of the host in our DFT code (2 atoms): 8 s on 16 vCPUs (AMD EPYC).", "DD-RSH-CAM relaxation, with a search for lower states, in our DFT code, 3 runs (54 atoms): 17 to 33 s each on one H200.", "HSE06 single point of a reference in our DFT code, 2 runs (2 to 32 atoms): 28 to 44 s each on 8 vCPUs (AMD EPYC).", "r²SCAN+rVV10 single point, with a search for lower states, in our DFT code, 2 runs (54 atoms): 44 to 123 s each on 8 vCPUs (AMD EPYC, Intel Xeon).", "r²SCAN+rVV10 single point of a reference in our DFT code, 2 runs (2 to 32 atoms): 6 to 8 s each on 8 vCPUs (AMD EPYC, Intel Xeon)."]}